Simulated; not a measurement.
{"material": "amorphous SiO₂/largely crystalline HfO₂ with an oxide layer of 50% Dy and 50% Pr", "family": "dipole layers between amorphous silica and largely crystalline hafnia", "design": {"dopant": "Pr", "codopant": "Dy", "share": 50}, "added_cations_1e14_per_cm2": {"Dy": 3.63, "Pr": 3.63}, "method": "Learned potentials made this structure. NEP89 quenched the two films, and PET-MAD relaxed them, and then, with every mass set to 25 u, melted the middle of the stack at 5000 K, held it at 3200 K for 4.5 ps, cooled it to 1400 K in 9 ps and then to 100 K, and relaxed it. r²SCAN in our DFT code at 500 eV (PAW, Γ point, dipole correction) then relaxed it for up to 12 steps, towards 0.12 eV/Å. Atoms tagged 0 stayed where the potentials put them, and those tagged 2 moved as one body. The undoped stacks' and crystalline oxides' values were calculated beforehand in our DFT code, with the same PAW files. A threshold shift is the vacuum step of a blank, which is the same stack with a layer of HfO₂, less this stack's. The learned potential is poor for open 4f shells, so it melted Y in place of Dy, and only the DFT relaxation tells the two apart. There Dy is trivalent, with its 4f electrons held in the core, so their levels are left out of the gap. The learned potential is poor for open 4f shells, so it melted La in place of Pr, and only the DFT relaxation tells the two apart. There Pr is trivalent, with its 4f electrons held in the core, so their levels are left out of the gap.", "check_against_measurements": "This method missed its check: for six elements, differences between mean shifts were 0.32 V off, where 0.25 was allowed and predicting no change gives 0.44. That supports a large change's direction, and not its size. The other quantities are unchecked. Measured with Dy alone, in other stacks: about −0.25 V from a 1 nm cap, of which an unknown share reached the interface (Van Elshocht et al., Journal of Vacuum Science and Technology B 27, 209, 2009). No measured shift was compared for Pr.", "limits": "There is no silicon channel, gate metal or fixed charge, and the layer was put at the interface by hand. The potentials have no explicit long-range electrostatics. PET-MAD's energies favour large dipoles more than r²SCAN's do, so it probably exaggerates differences between layers. The slab's free faces can set its gap. The melt's height is fixed by an assumed volume for each oxide, which the added thickness mostly repeats.", "note": "This is one small glass. Its step scatters from glass to glass by 0.6 to 1.2 V, depending on the layer, so only the mean of many is a prediction. A state's shares are as our DFT code divides it among the atoms, and another division would give other shares.", "caution": "Some of these results are doubtful; see the notes after them.", "zero_of_the_shifts": "The blank only adds HfO₂ to HfO₂, which should shift nothing, yet its vacuum step lies 0.26 ± 0.05 V from that of the stack with no layer, for an unknown cause. So the zero of these shifts is unsure by about that much, and those from the blank were mostly more negative than the measured ones.", "threshold_shift_of_all_cells_V": {"mean": -0.549, "standard_error": 0.068, "cells": 128, "mean_from_the_stack_with_no_layer": -0.284}, "r2SCAN": {"vacuum_step_hafnia_less_silica_eV": -1.455, "slab_gap_eV": 3.768, "highest_filled_state_shares": {"O": 0.95, "Si": 0.02, "Hf": 0.03, "Pr": 0.0, "Dy": 0.0}, "lowest_empty_state_shares": {"O": 0.39, "Si": 0.0, "Hf": 0.61, "Pr": 0.0, "Dy": 0.0}, "threshold_shift_V": -0.07, "largest_force_left_eV_per_angstrom": 0.115, "dopants": {"Dy": {"effective_coordination_number": 5.76, "oxygen_bond_angstrom": 2.287, "share_of_its_oxygens_on_Si": 0.47, "share_of_its_oxygens_on_Hf": 0.53}, "Pr": {"effective_coordination_number": 5.64, "oxygen_bond_angstrom": 2.451, "share_of_its_oxygens_on_Si": 0.48, "share_of_its_oxygens_on_Hf": 0.52}}, "Si_O_Si_bridges": 39, "oxygens_on_one_Si": 18, "O_O_bonds": 0}, "structure_from_the_learned_potentials": {"cell_angstrom": [10.5, 10.5, 29.0], "elements": "O Si Si O O O Si O O O O Si O Si Si O Si Si O O O Si Si O O O O O O O O O Si O O O Si Si O O O Si O O O O Si O Si O Si O O O O Si O O Si Si O O Si Si O O Si O Si O O O Hf O O Hf O O Hf O O O Hf Hf Hf O O Hf O O Hf O O Hf O O O Hf O O O O O O Hf Hf O O O O O O O O O O O Hf Hf O O O O O O Hf Hf O O Hf O O Hf Hf Hf O O O O Hf O Hf Hf Hf Pr O O Dy Dy O O O Dy O O O Pr O O Pr O Pr Dy O", "tags": "11011110011110101111101110110111100101000000001100000110011111001001000012212211222112212211122211111112211121121222122111212212221122222111122111111111111111111111", "positions_angstrom": [[1.543, 2.19, 8.875], [1.857, 8.423, 9.317], [0.545, 3.571, 8.705], [0.603, 1.848, 13.577], [0.029, 3.962, 10.153], [7.094, 4.67, 12.642], [4.094, 0.501, 15.514], [4.433, 6.752, 5.118], [5.133, 9.379, 5.614], [5.912, 6.506, 11.377], [4.79, 5.404, 9.314], [9.622, 7.624, 10.527], [8.907, 9.077, 10.387], [8.955, 9.348, 6.755], [5.508, 8.171, 11.421], [5.259, 4.156, 5.174], [1.192, 5.847, 16.539], [0.009, 6.331, 13.128], [9.707, 7.119, 14.35], [3.614, 0.54, 17.026], [9.389, 6.868, 11.947], [8.358, 6.497, 8.008], [4.365, 2.005, 11.335], [4.52, 9.619, 14.79], [4.929, 1.415, 12.711], [4.256, 7.725, 7.556], [8.944, 6.601, 9.485], [0.551, 4.354, 16.596], [6.817, 6.023, 7.932], [6.632, 8.635, 12.538], [4.045, 8.279, 11.999], [4.865, 3.662, 11.512], [5.973, 0.141, 9.367], [9.848, 2.943, 7.731], [9.446, 10.3, 7.969], [5.11, 1.323, 10.064], [4.066, 5.213, 5.552], [1.632, 1.035, 9.996], [5.896, 3.523, 7.585], [5.955, 1.586, 5.659], [10.474, 4.151, 5.442], [6.244, 3.152, 6.039], [1.408, 8.662, 7.792], [2.59, 8.597, 5.551], [10.284, 9.016, 5.829], [8.441, 7.936, 7.329], [6.084, 4.845, 11.361], [10.395, 0.795, 10.316], [6.064, 0.06, 6.273], [7.864, 3.404, 5.852], [1.165, 8.214, 6.259], [2.559, 4.74, 5.105], [1.379, 4.453, 7.608], [7.578, 0.584, 9.583], [2.721, 1.712, 11.111], [1.242, 4.994, 6.056], [0.971, 6.608, 6.088], [2.795, 7.059, 9.345], [1.117, 0.638, 14.543], [9.115, 10.471, 9.559], [5.745, 9.155, 10.076], [6.904, 4.323, 10.016], [9.262, 3.897, 6.516], [3.867, 6.323, 8.345], [2.195, 9.998, 9.76], [5.434, 0.229, 7.772], [4.122, 8.143, 5.957], [0.662, 7.926, 10.263], [6.134, 4.733, 8.646], [9.126, 5.378, 7.158], [7.634, 10.082, 6.116], [3.843, 5.244, 7.151], [3.896, 2.217, 18.203], [5.468, 7.74, 22.079], [5.466, 10.464, 21.885], [1.799, 0.104, 19.72], [8.967, 7.74, 22.077], [7.219, 5.254, 23.84], [9.964, 8.993, 15.558], [7.277, 1.16, 20.317], [8.97, 10.463, 21.886], [0.216, 2.813, 23.89], [8.967, 3.961, 23.467], [7.115, 2.566, 17.664], [8.915, 0.05, 19.625], [3.716, 5.255, 23.84], [8.965, 2.49, 22.077], [5.032, 5.228, 16.112], [3.716, 8.063, 23.892], [7.217, 2.812, 23.895], [9.035, 5.22, 19.712], [0.066, 9.315, 19.9], [5.772, 3.39, 18.873], [8.968, 9.21, 23.469], [0.218, 8.062, 23.892], [0.218, 0.005, 23.842], [9.069, 6.618, 18.323], [1.945, 4.997, 19.852], [4.423, 4.575, 14.318], [5.102, 8.805, 18.602], [6.561, 3.719, 16.106], [7.157, 5.942, 20.222], [0.29, 6.489, 20.245], [0.216, 5.255, 23.84], [1.968, 3.96, 23.466], [0.238, 7.83, 18.598], [3.669, 6.429, 20.14], [8.034, 9.085, 15.039], [7.217, 0.003, 23.842], [2.101, 5.81, 15.229], [3.778, 0.812, 20.102], [8.969, 5.214, 21.882], [5.772, 1.077, 18.142], [1.968, 10.463, 21.885], [5.468, 5.214, 21.884], [5.468, 2.489, 22.08], [7.434, 9.205, 19.492], [5.468, 3.961, 23.467], [7.217, 6.625, 22.366], [2.702, 1.142, 14.759], [8.708, 1.249, 17.961], [2.173, 8.833, 18.637], [1.968, 2.489, 22.077], [1.464, 6.801, 12.772], [3.717, 2.813, 23.893], [3.717, 1.374, 22.368], [5.32, 5.04, 19.805], [7.218, 8.062, 23.894], [1.966, 5.214, 21.884], [1.967, 9.21, 23.468], [3.478, 3.792, 19.709], [0.292, 3.993, 19.608], [0.216, 6.624, 22.366], [5.468, 9.211, 23.469], [0.216, 1.374, 22.367], [1.967, 7.741, 22.076], [3.717, 0.004, 23.843], [3.96, 7.111, 16.312], [0.162, 0.515, 15.871], [3.706, 7.518, 18.207], [1.903, 1.684, 18.457], [7.216, 1.375, 22.368], [3.717, 6.625, 22.366], [5.731, 10.385, 19.725], [3.011, 7.868, 14.017], [9.441, 9.076, 17.532], [0.122, 1.25, 20.212], [6.55, 10.429, 13.852], [7.567, 6.945, 13.669], [8.486, 3.808, 18.44], [5.362, 6.063, 18.102], [0.556, 7.392, 16.522], [6.065, 3.052, 13.925], [7.756, 1.739, 13.301], [3.713, 3.648, 16.807], [1.068, 9.53, 14.162], [7.19, 7.842, 17.52], [10.407, 4.711, 13.306], [5.467, 1.372, 15.29], [9.49, 2.935, 12.121], [1.89, 6.104, 18.071], [2.193, 3.698, 14.479], [10.482, 2.59, 17.945], [6.57, 6.477, 15.497]]}, "structure_after_r2SCAN": {"cell_angstrom": [10.5, 10.5, 29.0], "elements": "O Si Si O O O Si O O O O Si O Si Si O Si Si O O O Si Si O O O O O O O O O Si O O O Si Si O O O Si O O O O Si O Si O Si O O O O Si O O Si Si O O Si Si O O Si O Si O O O Hf O O Hf O O Hf O O O Hf Hf Hf O O Hf O O Hf O O Hf O O O Hf O O O O O O Hf Hf O O O O O O O O O O O Hf Hf O O O O O O Hf Hf O O Hf O O Hf Hf Hf O O O O Hf O Hf Hf Hf Pr O O Dy Dy O O O Dy O O O Pr O O Pr O Pr Dy O", "tags": "11011110011110101111101110110111100101000000001100000110011111001001000012212211222112212211122211111112211121121222122111212212221122222111122111111111111111111111", "positions_angstrom": [[1.517, 2.187, 8.844], [1.836, 8.428, 9.32], [0.545, 3.571, 8.705], [0.402, 2.082, 13.397], [0.004, 3.974, 10.138], [6.964, 4.854, 12.624], [3.845, 0.772, 15.4], [4.433, 6.752, 5.118], [5.133, 9.379, 5.614], [5.845, 6.652, 11.307], [4.784, 5.398, 9.318], [9.553, 7.677, 10.486], [8.834, 9.12, 10.343], [8.955, 9.348, 6.755], [5.387, 8.296, 11.373], [5.259, 4.156, 5.174], [0.905, 6.156, 16.393], [-0.164, 6.526, 13.101], [9.508, 7.355, 14.278], [3.285, 0.822, 16.888], [9.217, 6.975, 11.907], [8.358, 6.497, 8.008], [4.284, 2.093, 11.269], [4.271, 9.891, 14.682], [4.808, 1.507, 12.652], [4.256, 7.725, 7.556], [8.917, 6.595, 9.485], [0.237, 4.676, 16.451], [6.817, 6.023, 7.932], [6.456, 8.816, 12.506], [3.908, 8.364, 11.908], [4.805, 3.753, 11.487], [5.946, 0.224, 9.353], [9.848, 2.943, 7.731], [9.446, 10.3, 7.969], [5.088, 1.43, 10.023], [4.066, 5.213, 5.552], [1.572, 1.045, 9.978], [5.896, 3.523, 7.585], [5.955, 1.586, 5.659], [10.474, 4.151, 5.442], [6.244, 3.152, 6.039], [1.408, 8.662, 7.792], [2.59, 8.597, 5.551], [10.284, 9.016, 5.829], [8.441, 7.936, 7.329], [5.984, 4.985, 11.308], [10.356, 0.816, 10.286], [6.064, 0.06, 6.273], [7.864, 3.404, 5.852], [1.165, 8.214, 6.259], [2.559, 4.74, 5.105], [1.379, 4.453, 7.608], [7.551, 0.651, 9.552], [2.664, 1.755, 11.058], [1.242, 4.994, 6.056], [0.971, 6.608, 6.088], [2.78, 7.056, 9.339], [0.914, 0.888, 14.378], [9.08, 10.516, 9.538], [5.67, 9.25, 10.036], [6.886, 4.376, 10.043], [9.262, 3.897, 6.516], [3.867, 6.323, 8.345], [2.149, 10.008, 9.77], [5.434, 0.229, 7.772], [4.122, 8.143, 5.957], [0.593, 7.94, 10.204], [6.134, 4.733, 8.646], [9.126, 5.378, 7.158], [7.634, 10.082, 6.116], [3.843, 5.244, 7.151], [3.555, 2.526, 18.037], [5.11, 8.064, 21.895], [5.109, 10.787, 21.702], [1.457, 0.43, 19.535], [8.61, 8.063, 21.894], [6.862, 5.577, 23.657], [9.717, 9.274, 15.438], [6.933, 1.486, 20.13], [8.612, 10.786, 21.702], [-0.141, 3.136, 23.707], [8.61, 4.284, 23.284], [6.769, 2.86, 17.503], [8.576, 0.376, 19.443], [3.359, 5.578, 23.657], [8.608, 2.813, 21.894], [4.75, 5.519, 15.931], [3.359, 8.386, 23.709], [6.86, 3.136, 23.712], [8.677, 5.546, 19.524], [-0.27, 9.646, 19.752], [5.415, 3.705, 18.692], [8.611, 9.533, 23.285], [-0.14, 8.385, 23.708], [-0.139, 0.328, 23.659], [8.737, 6.935, 18.137], [1.605, 5.312, 19.679], [4.153, 4.84, 14.15], [4.796, 9.115, 18.404], [6.252, 4.016, 15.945], [6.805, 6.266, 20.041], [-0.056, 6.812, 20.07], [-0.141, 5.578, 23.657], [1.611, 4.283, 23.283], [-0.082, 8.161, 18.462], [3.334, 6.751, 19.966], [7.765, 9.267, 14.987], [6.86, 0.326, 23.659], [1.837, 6.12, 15.108], [3.427, 1.124, 19.934], [8.612, 5.537, 21.699], [5.425, 1.388, 17.99], [1.611, 10.786, 21.702], [5.111, 5.538, 21.701], [5.111, 2.812, 21.896], [7.105, 9.535, 19.313], [5.111, 4.284, 23.284], [6.86, 6.948, 22.183], [2.486, 1.436, 14.596], [8.374, 1.563, 17.767], [1.854, 9.141, 18.507], [1.611, 2.812, 21.894], [1.259, 7.009, 12.669], [3.36, 3.136, 23.71], [3.36, 1.697, 22.185], [4.972, 5.356, 19.624], [6.861, 8.385, 23.711], [1.609, 5.537, 21.7], [1.61, 9.533, 23.284], [3.13, 4.108, 19.531], [-0.054, 4.331, 19.433], [-0.141, 6.948, 22.182], [5.111, 9.534, 23.285], [-0.141, 1.697, 22.184], [1.61, 8.064, 21.892], [3.36, 0.327, 23.66], [3.686, 7.442, 16.133], [-0.072, 0.779, 15.687], [3.397, 7.834, 18.023], [1.559, 2.015, 18.282], [6.859, 1.698, 22.185], [3.36, 6.948, 22.183], [5.392, 10.685, 19.549], [2.785, 8.135, 13.906], [9.144, 9.398, 17.383], [-0.236, 1.59, 20.018], [6.335, 10.643, 13.791], [7.38, 7.121, 13.571], [8.129, 4.116, 18.287], [5.031, 6.368, 17.921], [0.301, 7.716, 16.404], [5.813, 3.254, 13.81], [7.544, 1.955, 13.26], [3.37, 3.919, 16.606], [0.88, 9.78, 14.015], [6.883, 8.169, 17.313], [10.24, 4.91, 13.311], [5.244, 1.621, 15.238], [9.268, 3.183, 12.095], [1.61, 6.402, 17.91], [1.936, 3.963, 14.402], [10.134, 2.925, 17.792], [6.294, 6.741, 15.363]]}, "notes_on_the_results": {"known_limit": "Where our DFT code holds a lanthanide's 4f shell in the core, it uses pslibrary's PAW files with an added f projector. That projector was set by agreement with VASP, so a repeat in VASP isn't wholly independent. "}, "run_times": ["melt and quench of 2 cells with the learned potential PET-MAD, 64 runs (164 atoms): 3,172 to 6,674 s each on 4 vCPUs (AMD EPYC, Intel Xeon).", "r²SCAN relaxation in our DFT code, 128 runs (164 atoms): 151 to 1,107 s each on 16 vCPUs (AMD EPYC, Intel Xeon).", "HSE06 single point in our DFT code, 4 runs (164 atoms): 592 to 872 s each on 16 vCPUs (AMD EPYC, Intel Xeon)."]}